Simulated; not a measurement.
{"formula": "PuGe2", "space_group": "I4_1/amd", "property": "plasma frequency and Fermi velocity", "method": {"name": "r²SCAN", "program": "The DFT code and BoltzTraP2 26.3.1", "known_error": "In our tests on 28 metals, its plasma frequencies missed the measured ones by 13% in the median and were mostly too high, most of all in the magnets Fe and FeSn, at 1.7 and 2.6 times the measured."}, "notes": ["BoltzTraP2 interpolated the bands from 1573 irreducible k-points. The sums over the Fermi surface are at 300 K, without spin–orbit coupling, averaged over magnetic domains. The plasma frequency is Drude's, unscreened. All electrons are taken to have one mean free path λ, which isn't calculated. Correlations that make electrons heavier are left out.", "In reality an actinide's 5f bands are much changed by spin–orbit coupling and by correlation, which are left out, so these figures are only a rough guide wherever those bands reach the Fermi level.", "These are the figures of the magnetic order that is given, and can change much with that order.", "The remaining notes are on the crystal's structure and ground state.", "A real form can lie above another if it is made at high pressure or temperature. DFT can also misrank two forms, as r²SCAN puts rutile above anatase, and hcp Co above bcc.", "A partly filled 5f shell has several states in r²SCAN, and a calculation can end in one that is up to 0.1 eV per atom above the lowest, with another gap and another ranking of the magnetic orders. In our tests, r²SCAN's volumes for metals with moments on plutonium ran from 6% too small to 10% too large.", "The ground state's moments on plutonium are the spins alone, without the orbital moments that spin–orbit coupling brings. The real moments on plutonium, and their order, may be quite different, and in many such metals they vanish.", "DFT can miss strong correlation in the 5f bands of plutonium, so the real states at the Fermi level may be quite different.", "r²SCAN can give a metal moments that are too large, or that the real one lacks, and can choose the wrong order."], "caution": "The crystal's structure or ground state is in some doubt; see the notes after the results.", "values": {"plasma_frequency_eV": 2.43, "rms_fermi_velocity_1e5_m_per_s": 2.84, "resistivity_times_mean_free_path_1e-16_ohm_m2": 26.3, "lowest_plasma_frequency_eV": 1.93, "highest_plasma_frequency_eV": 3.2, "resistivity_times_mean_free_path_along_best_axis_1e-16_ohm_m2": 16.3, "resistivity_times_mean_free_path_along_worst_axis_1e-16_ohm_m2": 38.0}, "structure": {"origin_choice": 2, "cell": {"a": 4.047, "c": 16.014}, "sites": [["Pu", "4a", 0, 0.75, 0.125], ["Ge", "8e", 0, 0.25, 0.2944]], "relaxed_in": "r²SCAN", "starting_structure": "a calculated one from the Materials Project"}, "ground_state": {"method": "r²SCAN", "program": "dft", "energy_above_hull_meV_per_atom": 60, "magnetic_order": "antiferromagnetic"}, "notes_on_the_results": {"notes": ["The plasma frequency is 1.93 eV in the ab plane and 3.20 along c, with a root mean square of 2.43. On their own k-mesh, these sums have 0.61 states per eV and atom at the Fermi level.", "The resistivity times λ is 38.0 × 10⁻¹⁶ Ω m² in the ab plane and 16.3 along c, with a harmonic mean of 26.3.", "The remaining notes are on the crystal's structure and ground state.", "Another structure of this formula, one built by analogy with a form of UGe₂, in space group Cmmm, lies 7 meV per atom below the crystal.", "In its magnetic order, a distortion strains the crystal by up to 0.7% and shifts atoms by up to 0.04 Å, which is averaged out in the structure that is given.", "Spin–orbit coupling takes the ground state's density of states at the Fermi level from 0.62 to 0.87 per eV per atom. So large a change may come from a sharp peak, and is then unreliable."]}, "run_times": {"this_property": ["r²SCAN single point with band energies, 9 runs (12 atoms, 324 k-points, spin-polarised): from 1.9 min (bands at 84 k-points) to 3.2 min (bands at 524 k-points) on 16 vCPUs (AMD EPYC), summing to 23 min.", "BoltzTraP2, band interpolation and Boltzmann transport, 4 runs (12 atoms, 18 bands): from 6 s (606 irreducible k-points) to 17 s (1,573 irreducible k-points) on 4 vCPUs (AMD EPYC), summing to 38 s.", "Together these used 6.3 vCPU-hours."]}}